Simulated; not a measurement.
{"material": "amorphous Ti₇₉Pb₂₁ oxide", "family": "optical oxide films and glasses", "design": {"base": "Ti", "second": "Pb", "second_percent": 21, "third": null, "third_percent": 0, "fourth": null, "fourth_percent": 0}, "nominal_atomic_percent": {"O": 64.16, "Pb": 7.53, "Ti": 28.32}, "method": "One cell of this glass, which learned potentials quenched from the melt and DFT then relaxed. One cell's values scatter about the glass's. Springs kept the hot anions from pairing. So fast a quench leaves more disorder than a real glass has, and the composition may really crystallise or unmix. VASP then calculated the cells in r²SCAN+rVV10 at one k-point, without spin. A learned potential proposes how the ions follow a strain or a field, and directions in which it slides are pinned. That can leave one cell's modulus a fifth too high. The moduli are Voigt's averages, an upper bound. Neighbours are counted within 1.32 times the cation's usual distance to its three nearest anions, and their means are over the cations. The mean bond length averages each kind of bond's median. The formation energy is from the elements' crystals and molecules, with no correction. The electrons' responses are plain r²SCAN's. The spectrum is of independent electrons on a finer mesh, with the empty bands raised by HSE06's shift. Tauc's line is fitted where α is 30,000 to 200,000 per cm, and no gap is given where it ends well below the cells' lowest transitions. The index is at 633 nm, from ε∞ in a finite field, with that spectrum's dispersion.", "check_against_measurements": {"summary": "Against measurements on dense films and bulk glasses of oxides and oxynitrides, this method's mean error, and its root-mean-square error in a change, were: density 1% low and 5% (45 cases); Young's modulus 18% low and 21% (29 cases); index 1% high and 3% (34 cases); dielectric constant κ 3% low and 37% (76 cases); Tauc gap 13% low and 23% (31 cases, and 1 with no value). Over amorphous materials of all sorts, they were 1% high and 2% for 50 bond lengths, and 1% high and 13% for 53 coordination numbers. No formation energy or thermal conductivity was compared.", "properties": {"density": {"bar": "met", "least_change_taken_as_resolved": "12%"}, "Young's modulus": {"bar": "missed, with an error in a change of 21% (23% among films), against a bar of 11% and 64% for predicting no change", "least_change_taken_as_resolved": "26%"}, "refractive index": {"bar": "missed, with an error in a change of 4.1% among films, against a bar of 3.5% and 19% for predicting no change", "least_change_taken_as_resolved": "7%"}, "dielectric constant κ": {"bar": "missed, with an error in a change of 37% (45% among films), against a bar of 15% and 90% for predicting no change", "least_change_taken_as_resolved": "57%"}, "Tauc gap": {"bar": "missed, with an error in a change of 23%, against a bar of 9% and 39% for predicting no change", "least_change_taken_as_resolved": "26%"}, "mean bond length": {"bar": "missed, with an error in a change of 2.7% among films, against a bar of 2% and 22% for predicting no change", "least_change_taken_as_resolved": "4%"}, "mean coordination number": {"bar": "missed, with an error in a change of 13% (15% among films), against a bar of 10% and 69% for predicting no change", "least_change_taken_as_resolved": "17%"}}}, "atoms_in_the_cell": {"O": 64, "Pb": 8, "Ti": 28}, "density_g_per_cm3": 5.166, "mean_coordination": 5.833, "mean_bond_length_angstrom": 2.111, "formation_energy_ev_per_atom": -2.992, "static_dielectric_constant": 29.939, "refractive_index": 2.395, "tauc_gap_ev": 3.76, "electronic_dielectric_constant": 5.379, "hse06_gap_between_levels_at_gamma_ev": 3.82, "failures": ["It gave no elastic constants. They came out unstable, which this method's noise can cause."], "structure_from_the_learned_potential": {"cubic_cell_side_angstrom": 10.905, "positions_angstrom": {"O": [[8.586, 8.607, 3.053], [8.079, 5.994, 3.783], [6.143, 4.443, 0.077], [10.62, 1.551, 5.653], [9.993, 1.072, 1.073], [5.912, 1.613, 2.235], [6.392, 5.606, 8.443], [5.121, 6.779, 10.639], [1.547, 3.137, 4.545], [0.479, 3.439, 1.633], [8.162, 8.865, 7.028], [4.53, 1.071, 4.177], [6.445, 4.213, 2.794], [2.858, 7.556, 3.541], [7.493, 6.703, 1.073], [3.622, 3.244, 2.411], [7.17, 10.687, 8.402], [2.837, 7.996, 0.996], [10.648, 4.738, 10.163], [5.613, 7.38, 3.297], [1.366, 8.302, 5.529], [4.081, 0.712, 0.746], [4.023, 4.639, 7.388], [3.823, 9.339, 4.954], [1.525, 5.533, 3.31], [1.407, 10.601, 0.562], [2.238, 5.269, 0.965], [5.691, 7.736, 6.214], [7.903, 10.622, 0.39], [9.579, 0.774, 9.281], [1.41, 5.314, 6.5], [0.995, 6.783, 8.813], [0.035, 7.026, 0.705], [4.49, 10.076, 7.489], [6.142, 10.619, 5.623], [3.089, 10.257, 2.624], [2.282, 0.172, 5.441], [6.304, 10.176, 2.637], [5.161, 9.434, 0.248], [0.469, 10.558, 3.754], [6.948, 2.492, 4.775], [8.341, 3.068, 9.396], [1.845, 1.57, 2.663], [3.096, 9.429, 9.733], [3.548, 6.348, 5.564], [10.584, 3.351, 7.696], [9.761, 8.646, 9.517], [8.497, 1.659, 6.959], [10.312, 10.357, 7.262], [9.17, 3.794, 4.866], [0.679, 8.28, 2.886], [3.765, 7.038, 8.258], [1.37, 1.073, 8.064], [6.157, 8.316, 8.794], [8.692, 6.032, 9.726], [9.209, 5.398, 7.208], [2.35, 4.332, 9.23], [8.365, 0.477, 4.155], [4.12, 1.786, 6.723], [6.601, 1.669, 10.746], [10.627, 6.25, 5.003], [1.568, 2.304, 10.587], [6.128, 5.037, 5.687], [8.398, 2.984, 1.18]], "Pb": [[1.731, 9.46, 7.817], [4.559, 5.716, 1.705], [9.508, 5.021, 1.823], [9.955, 9.438, 1.406], [6.622, 2.007, 8.163], [9.767, 8.783, 5.077], [4.089, 3.552, 5.324], [3.241, 2.01, 8.926]], "Ti": [[1.12, 1.177, 4.549], [6.114, 10.869, 0.91], [4.619, 8.249, 9.652], [10.414, 6.956, 9.862], [8.579, 1.393, 10.761], [6.637, 3.092, 1.266], [0.842, 1.353, 1.05], [8.725, 1.923, 5.235], [3.122, 9.859, 0.661], [3.838, 1.319, 2.488], [1.657, 6.581, 4.972], [6.518, 0.548, 3.923], [8.945, 9.896, 8.379], [7.267, 4.413, 4.44], [10.572, 1.388, 7.662], [7.378, 7.34, 2.762], [1.34, 4.156, 10.777], [9.382, 4.346, 8.786], [1.863, 3.725, 2.848], [5.249, 6.032, 7.142], [4.507, 7.702, 4.729], [4.243, 0.121, 5.952], [6.779, 5.983, 10.223], [10.394, 4.799, 6.05], [1.627, 7.057, 1.922], [2.462, 5.688, 8.019], [6.364, 9.387, 7.237], [2.064, 9.381, 3.939]]}}, "structure_relaxed_by_dft": {"cubic_cell_side_angstrom": 10.893, "positions_angstrom": {"O": [[8.562, 8.632, 3.075], [8.109, 5.997, 3.776], [6.165, 4.452, 0.077], [10.579, 1.534, 5.661], [9.986, 1.081, 1.067], [5.915, 1.603, 2.244], [6.423, 5.588, 8.43], [5.149, 6.78, 10.635], [1.473, 3.135, 4.553], [0.501, 3.439, 1.615], [8.117, 8.862, 7.02], [4.512, 1.11, 4.185], [6.449, 4.217, 2.791], [2.863, 7.563, 3.523], [7.523, 6.708, 1.077], [3.604, 3.24, 2.392], [7.128, 10.693, 8.391], [2.853, 7.991, 0.975], [10.654, 4.739, 10.158], [5.614, 7.35, 3.283], [1.371, 8.297, 5.507], [4.09, 0.718, 0.746], [4.064, 4.661, 7.386], [3.812, 9.347, 4.934], [1.58, 5.522, 3.292], [1.407, 10.591, 0.563], [2.238, 5.299, 0.911], [5.67, 7.76, 6.205], [7.889, 10.612, 0.394], [9.545, 0.757, 9.266], [1.437, 5.286, 6.48], [1.004, 6.766, 8.785], [0.047, 7.04, 0.7], [4.444, 10.077, 7.479], [6.111, 10.64, 5.635], [3.088, 10.252, 2.618], [2.238, 0.155, 5.401], [6.263, 10.16, 2.658], [5.154, 9.423, 0.254], [0.437, 10.549, 3.696], [6.92, 2.504, 4.781], [8.357, 3.068, 9.409], [1.841, 1.569, 2.674], [3.097, 9.451, 9.716], [3.548, 6.368, 5.565], [10.589, 3.319, 7.704], [9.775, 8.649, 9.49], [8.464, 1.684, 6.975], [10.251, 10.344, 7.231], [9.145, 3.79, 4.883], [0.68, 8.253, 2.897], [3.765, 7.034, 8.259], [1.347, 1.002, 8.07], [6.135, 8.303, 8.771], [8.708, 6.035, 9.719], [9.274, 5.404, 7.206], [2.359, 4.271, 9.177], [8.333, 0.478, 4.163], [4.043, 1.785, 6.723], [6.576, 1.672, 10.731], [10.643, 6.217, 4.989], [1.589, 2.286, 10.577], [6.129, 5.073, 5.669], [8.375, 2.967, 1.195]], "Pb": [[1.687, 9.367, 7.834], [4.576, 5.711, 1.712], [9.487, 5.023, 1.77], [9.968, 9.428, 1.423], [6.585, 2.062, 8.184], [9.743, 8.722, 5.091], [4.065, 3.557, 5.34], [3.247, 1.821, 8.964]], "Ti": [[1.068, 1.17, 4.534], [6.109, 10.849, 0.926], [4.613, 8.237, 9.647], [10.422, 6.958, 9.842], [8.566, 1.393, 10.755], [6.615, 3.085, 1.259], [0.846, 1.358, 1.056], [8.689, 1.931, 5.25], [3.127, 9.852, 0.662], [3.823, 1.31, 2.494], [1.669, 6.566, 4.953], [6.504, 0.568, 3.926], [8.913, 9.88, 8.37], [7.266, 4.425, 4.437], [10.546, 1.363, 7.664], [7.387, 7.336, 2.77], [1.376, 4.148, 10.734], [9.41, 4.336, 8.78], [1.852, 3.703, 2.855], [5.281, 6.07, 7.144], [4.499, 7.709, 4.705], [4.199, 0.127, 5.938], [6.805, 5.993, 10.202], [10.429, 4.762, 6.037], [1.65, 7.046, 1.908], [2.498, 5.647, 7.999], [6.333, 9.418, 7.222], [2.041, 9.382, 3.931]]}}, "run_times": ["melt and quench on the learned potential PET-MAD-S 1.6 (with VASP's single points, to correct its pressure), 6 runs (98 to 100 atoms): 5,068 to 8,589 s each on 4 vCPUs (AMD EPYC).", "r²SCAN+rVV10 relaxation in VASP, 6 runs (98 to 100 atoms): 450 to 8,115 s each on 16 vCPUs (AMD EPYC, Intel Xeon).", "r²SCAN response to a field in VASP, 4 runs (98 to 100 atoms): 913 to 2,374 s each on 16 vCPUs (AMD EPYC, Intel Xeon).", "r²SCAN response to a field in VASP (again, by damped steps, as the Born charges had missed their sum rule), 4 runs (98 to 100 atoms): 1,455 to 3,698 s each on 16 vCPUs (AMD EPYC, Intel Xeon).", "r²SCAN+rVV10 force constants in VASP, 4 runs (98 to 100 atoms): 1,019 to 1,418 s each on 16 vCPUs (AMD EPYC, Intel Xeon).", "r²SCAN+rVV10 elastic constants in VASP, 5 runs (98 to 100 atoms): 1,199 to 2,911 s each on 16 vCPUs (AMD EPYC).", "HSE06 levels in VASP, 4 runs (98 to 100 atoms): 253 to 698 s each on 16 vCPUs (AMD EPYC, Intel Xeon).", "r²SCAN optical spectrum in VASP, 4 runs (98 to 100 atoms): 583 to 1,404 s each on 16 vCPUs (AMD EPYC).", "r²SCAN+rVV10 elastic constants in VASP, with no result: 2,023 s on 16 vCPUs (AMD EPYC)."]}